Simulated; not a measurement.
{"formula": "C7H6ClNO", "space_group": "P2_1/c", "property": "electric field gradients and quadrupole couplings", "method": {"name": "r²SCAN+rVV10", "program": "dft", "known_error": "In our tests on 74 crystals, 83 quadrupole couplings of various elements lay typically 10% from the measured ones, and within 25% four times in five, though small ones can be far off."}, "notes": ["The gradients are for atoms at rest. Vzz is the tensor's principal value of largest size. A coupling is the size of eQVzz/h, for the isotope's tabulated quadrupole moment Q (Stone, IAEA, INDC(NDS)-0833, 2021). A site's number counts its element's sites in the structure's order.", "Our tests had no ²H, and no ¹⁴N in a molecule. Where water or a CH₃, NH₃ or NH₄ group turns, a measured coupling is an average, and can be far smaller.", "The remaining notes are on the crystal's structure and ground state.", "In a crystal of molecules, the gap in r²SCAN+rVV10 was typically 35 to 45% narrower than by G₀W₀ in our tests."], "values": {"sites": {"C1": {"Vzz_1e21_V_per_m2": 2.99, "asymmetry": 0.26}, "C2": {"Vzz_1e21_V_per_m2": 2.35, "asymmetry": 0.36}, "C3": {"Vzz_1e21_V_per_m2": 1.97, "asymmetry": 0.44}, "C4": {"Vzz_1e21_V_per_m2": 2.84, "asymmetry": 0.14}, "C5": {"Vzz_1e21_V_per_m2": -3.51, "asymmetry": 0.79}, "C6": {"Vzz_1e21_V_per_m2": 3.0, "asymmetry": 0.13}, "C7": {"Vzz_1e21_V_per_m2": 2.71, "asymmetry": 0.33}, "H1": {"Vzz_1e21_V_per_m2": 2.73, "asymmetry": 0.07, "isotope": "2H", "quadrupole_coupling_size_MHz": 0.189, "highest_NQR_line_MHz": 0.145}, "H2": {"Vzz_1e21_V_per_m2": 2.89, "asymmetry": 0.06, "isotope": "2H", "quadrupole_coupling_size_MHz": 0.199, "highest_NQR_line_MHz": 0.153}, "H3": {"Vzz_1e21_V_per_m2": 2.88, "asymmetry": 0.05, "isotope": "2H", "quadrupole_coupling_size_MHz": 0.199, "highest_NQR_line_MHz": 0.152}, "H4": {"Vzz_1e21_V_per_m2": 2.91, "asymmetry": 0.05, "isotope": "2H", "quadrupole_coupling_size_MHz": 0.201, "highest_NQR_line_MHz": 0.153}, "H5": {"Vzz_1e21_V_per_m2": 2.78, "asymmetry": 0.07, "isotope": "2H", "quadrupole_coupling_size_MHz": 0.192, "highest_NQR_line_MHz": 0.148}, "H6": {"Vzz_1e21_V_per_m2": 2.98, "asymmetry": 0.23, "isotope": "2H", "quadrupole_coupling_size_MHz": 0.206, "highest_NQR_line_MHz": 0.167}, "O": {"Vzz_1e21_V_per_m2": 20.2, "asymmetry": 0.66, "isotope": "17O", "quadrupole_coupling_size_MHz": 12.5, "highest_NQR_line_MHz": 3.5}, "N": {"Vzz_1e21_V_per_m2": -10.7, "asymmetry": 0.65, "isotope": "14N", "quadrupole_coupling_size_MHz": 5.28, "highest_NQR_line_MHz": 4.81}, "Cl": {"Vzz_1e21_V_per_m2": 34.7, "asymmetry": 0.13, "Vzz_axis": "towards a neighbouring C", "isotope": "35Cl", "quadrupole_coupling_size_MHz": 68.5, "highest_NQR_line_MHz": 34.3}}}, "structure": {"cell": {"a": 3.761, "b": 13.737, "c": 12.707, "beta": 92.97}, "sites": [["C", "4e", 0.0365, 0.034, 0.2558], ["C", "4e", 0.0305, 0.6334, 0.4078], ["C", "4e", 0.0942, 0.1211, 0.2016], ["C", "4e", 0.142, 0.0236, 0.361], ["C", "4e", 0.2748, 0.1956, 0.2576], ["C", "4e", 0.3104, 0.1002, 0.4153], ["C", "4e", 0.3797, 0.1865, 0.3635], ["H", "4e", 0.0614, 0.195, 0.0472], ["H", "4e", 0.0899, 0.0261, 0.7865], ["H", "4e", 0.0929, 0.5446, 0.9006], ["H", "4e", 0.3941, 0.0925, 0.4977], ["H", "4e", 0.5164, 0.2465, 0.4032], ["H", "4e", 0.5038, 0.5396, 0.5749], ["O", "4e", 0.3397, 0.5938, 0.5553], ["N", "4e", 0.25, 0.5724, 0.451], ["Cl", "4e", 0.3836, 0.1963, 0.6952]], "relaxed_in": "r²SCAN+rVV10", "starting_structure": "a measured one from the Crystallography Open Database"}, "ground_state": {"method": "r²SCAN+rVV10", "program": "dft", "energy_above_hull_meV_per_atom": 399, "magnetic_order": "none"}, "notes_on_the_results": {"notes": ["Among the atoms of Cl, Vzz lies along 2 different directions.", "By Löwdin's projections, Cl's p orbital along the axis of Vzz holds 1.28 electrons, and the two across it 1.93 each on average. These counts move charge from anions to cations, so they compare only between sites with like neighbours, and to about 0.03 electron. In our tests such counts followed large changes of a gradient, but not always those of about 10%.", "The remaining notes are on the crystal's structure and ground state.", "Its volume ends 8% smaller than in the measured structure from which it began. The calculation leaves out thermal and zero-point expansion."]}, "run_times": {"this_property": ["r²SCAN+rVV10 single point with electric field gradients (64 atoms, 64 k-points): 28 s on 16 vCPUs (Intel Xeon).", "r²SCAN+rVV10 single point (64 atoms, 64 k-points): 37 s on 16 vCPUs (AMD EPYC).", "Together these used 17 vCPU-minutes."]}}